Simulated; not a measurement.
{"formula": "Li2GeTeO6", "space_group": "R3", "property": "spin–orbit splittings at the band edges", "method": {"name": "r²SCAN with spin–orbit coupling", "program": "dft", "known_error": "In our tests on 11 semiconductors with no atom heavier than tellurium, r²SCAN's split-off energies were typically 5% under the measured ones (in Carrier and Wei, arXiv:cond-mat/0403409), while its gaps are usually too narrow, and its spin splittings have had only one test against measurement (Sakano et al., arXiv:1205.3005)."}, "notes": ["The bands, and so the gap, were made self-consistent with spin–orbit coupling, with no atom moved.", "Coordinates of k are in the reciprocal axes of the conventional cell.", "The remaining notes are on the crystal's structure and ground state.", "The gap in r²SCAN is typically 20 to 30% too narrow, by our tests."], "structure": {"cell": {"a": 5.011, "c": 14.324}, "sites": [["Li", "3a", 0, 0, 0], ["Li", "3a", 0, 0, 0.2652], ["Ge", "3a", 0, 0, 0.4708], ["Te", "3a", 0, 0, 0.7905], ["O", "9b", 0.0147, 0.6395, 0.0552], ["O", "9b", 0.039, 0.3397, 0.5377]], "relaxed_in": "r²SCAN", "starting_structure": "a calculated one from the Materials Project"}, "values": {"r²SCAN_gap_without_the_coupling_eV": 4.1, "r²SCAN_gap_with_the_coupling_eV": 4.11, "valence_top_at": "near k = (0.31, −0.17, 0.22)", "conduction_bottom_at": "Γ", "valence_spin_splitting_meV": 1, "conduction_spin_splitting_meV": 0, "conduction_spin_splitting_coefficient_α_eV_Å": "under 0.05"}, "measured": ["Measured: band gap 4.65 eV (powder, diffuse reflectance)."], "ground_state": {"method": "r²SCAN", "program": "dft", "energy_above_hull_meV_per_atom": 0, "magnetic_order": "none"}, "notes_on_the_results": {"notes": ["Without the coupling, neither edge is a threefold level that lies clear of the other bands, so no split-off energy is given.", "Spins at the valence edge: the band's two branches lie 1.3 meV apart. The edge is a valley away from the k-points at which time reversal makes them meet, so it has no linear coefficient.", "Spins at the conduction edge: the band's two branches lie within 1 meV of each other. Near Γ they have no splitting that is linear in k, or one with a coefficient under 0.05 eV Å. The fit gives about 0.005, which is too small to be resolved here."]}, "run_times": {"this_property": ["r²SCAN+SOC single point with band energies (10 atoms, 98 k-points, with a search for the band edges over many further k-points): 9 s on 16 vCPUs (AMD EPYC)."]}}